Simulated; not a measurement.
{"formula": "Ga5As3S3", "space_group": "Pmm2", "property": "Pockels effect", "method": {"name": "r²SCAN perturbation theory for χ⁽²⁾, the Raman tensors, the Born charges and the vibrations at Γ, in a clamped cell at 0 K and at low optical frequency", "program": "The DFT code, with our own scripts for combining those by Veithen, Gonze and Ghosez's formula", "known_error": "In our tests on three crystals whose gaps in r²SCAN are under 1.5 eV, CdSe's r was 0.9 times the measured one, GaAs's 1.4 times, and CuCl's had the wrong sign."}, "notes": ["r is in Voigt's notation, with x, y and z along a, b and c. Symmetry gives the entries that aren't listed, and all change sign in the inverted crystal.", "Each largest value is over all polarisations of the light and directions of the field. The field's sense, which isn't given, is the one that makes r positive, and its parts' signs follow that.", "A field E changes the refractive index n by −n³rE/2.", "The remaining notes are on the crystal's structure and ground state.", "The gap in r²SCAN is typically 20 to 30% too narrow, by our tests."], "structure": {"cell": {"a": 3.884, "b": 11.606, "c": 5.577}, "sites": [["Ga", "1a", 0, 0, 0], ["Ga", "2g", 0, 0.3454, 0.0274], ["Ga", "2h", 0.5, 0.1748, 0.5042], ["As", "1c", 0.5, 0, 0.2597], ["As", "2g", 0, 0.1767, 0.7627], ["S", "1b", 0, 0.5, 0.7964], ["S", "2h", 0.5, 0.3401, 0.2738]], "relaxed_in": "r²SCAN", "starting_structure": "a calculated one, made by putting other elements into a structure from the Materials Project or the Crystallography Open Database and relaxing it with the learned potential PET-OMat"}, "values": {"largest_r_pm_per_V": 2.42, "largest_n3r_pm_per_V": 55.7, "largest_n3r_over_the_permittivity_along_the_field_pm_per_V": 4.76, "of_the_largest_r": {"light_polarised": "at θ = 52° from z and φ = 0° from x", "field": "at θ = 60° from z and φ = 0° from x", "electrons_part_pm_per_V": 2.79, "ions_part_pm_per_V": -0.38, "clamped_permittivity_along_the_field": 12.1, "vibrations_that_give_most": [{"frequency_cm-1": 276, "part_pm_per_V": -0.45, "kinetic_energy": "51% on Ga and 49% on As"}, {"frequency_cm-1": 267, "part_pm_per_V": -0.27, "kinetic_energy": "50% on Ga and 46% on As"}, {"frequency_cm-1": 87, "part_pm_per_V": 0.26, "kinetic_energy": "69% on S and 30% on Ga"}]}, "of_the_largest_n3r_over_the_permittivity": {"light_polarised": "at θ = 54° from z and φ = 90° from x", "field": "at θ = 57° from z and φ = 90° from x", "refractive_index": 2.773, "r_pm_per_V": 2.29, "electrons_part_pm_per_V": 2.91, "ions_part_pm_per_V": -0.62, "clamped_permittivity_along_the_field": 10.3, "vibrations_that_give_most": [{"frequency_cm-1": 278, "part_pm_per_V": -0.29, "kinetic_energy": "50% on As and 48% on Ga"}, {"frequency_cm-1": 67, "part_pm_per_V": -0.17, "kinetic_energy": "58% on Ga, 23% on As and 19% on S"}]}, "r_pm_per_V": {"r51": -2.14, "r23": 2.04, "r42": 2.0, "r13": -1.88, "r33": -0.15}, "electrons_parts_pm_per_V": {"r51": -2.44, "r23": 2.61, "r42": 2.51, "r13": -2.34, "r33": -0.11}, "ions_parts_pm_per_V": {"r51": 0.29, "r23": -0.57, "r42": -0.51, "r13": 0.46, "r33": -0.04}, "refractive_indices_for_light_polarised": {"along a": 2.868, "along b": 2.753, "along c": 2.812}}, "ground_state": {"method": "r²SCAN", "program": "dft", "energy_above_hull_meV_per_atom": 20, "magnetic_order": "none"}, "notes_on_the_results": {"notes": ["The electrons' response keeps r²SCAN's own gap, which is about 1.3 eV on its k-mesh, though a mesh can miss the band edges. The cell is clamped, as above its acoustic resonances, so the part that a piezoelectric strain adds is left out.", "The product n³r is largest for about the same light and field as r."]}, "run_times": {"this_property": ["r²SCAN DFPT Raman tensors and χ⁽²⁾ with their ground state (11 atoms, 48 k-points, 448-point k-mesh for the density and further k-points of its own for the field's response): 8.1 min on 16 vCPUs (AMD EPYC).", "r²SCAN DFPT Γ-point phonons, permittivity and Born charges with their ground state (11 atoms, 100 k-points, further k-points of its own for the field's response): 2.2 min on 16 vCPUs (Intel Xeon).", "Together these used 2.7 vCPU-hours."]}}